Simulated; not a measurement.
{"formula": "Ba2CaReO6", "space_group": "P-1", "property": "surface energy and work function", "of": {"face": "(2 1 1)", "termination": "O, with O at 0.13 Å and Ba2CaReO2 at 1.41 Å beneath it as cut"}, "method": {"name": "r²SCAN on a slab", "program": "dft", "known_error": "In our r²SCAN tests on four faces of Fe and Ni, work functions were 0.25 to 1.0 eV too low, and Fe's mean surface energy matched measurement; other magnets' are untested."}, "notes": ["The slab was started in the crystal's magnetic order, and no other was tried at the face.", "The surface stress is rough: in our test on one face of a metal, it went from 0.8 to 1.9 N/m with the mesh and the thickness.", "The moments are sizes, for each element's outermost atoms, however deep those lie. Each is within a sphere whose radius is about 0.4 of its atom's shortest bond, so a change in that bond at the face changes the value by that alone.", "The cut parts a slightly buckled plane of atoms, and a face that ends in the whole plane can have very different values.", "The cut breaks 24.1 Ba–O (2.86 to 3.11 Å) and 8.0 Ca–O (2.28 Å) bonds per nm², for the two new faces together.", "The slab is bare and stoichiometric. A learned potential (PET-OMat) chose its cut and starting positions, from which r²SCAN relaxed it. A reconstruction may have been missed, and no other thickness was tried.", "The values leave out spin–orbit coupling.", "The remaining notes are on the crystal's structure and ground state.", "The crystal's structure is within 0.1 Å of space group R-3.", "The ground state's two gaps alone don't show whether spin–orbit coupling has inverted the bands.", "The magnetic orders were compared without spin–orbit coupling, which is strong on Re, and can change which is lowest.", "r²SCAN can choose the wrong magnetic order, or give one to a crystal that really has none."], "caution": "Some of these results are doubtful; see the notes after them.", "values": {"surface_energy_J_per_m2": 1.02, "work_function_eV": 2.88, "tensile_surface_stress_averaged_over_directions_N_per_m": 0.2, "outer_atoms_move_out_from_slab_middle_A": {"O": -0.23}, "moment_within_spheres_of_topmost_atoms_μB": {"Re": 0.24}, "their_moment_within_spheres_in_the_crystal_μB": {"Re": 0.38}}, "structure": {"cell": {"a": 5.902, "b": 5.903, "c": 5.905, "alpha": 60.42, "beta": 60.38, "gamma": 60.36}, "sites": [["Ba", "2i", 0.2501, 0.2501, 0.2503], ["Ca", "1a", 0, 0, 0], ["Re", "1h", 0.5, 0.5, 0.5], ["O", "2i", 0.2517, 0.2912, 0.7331], ["O", "2i", 0.2704, 0.7508, 0.7061], ["O", "2i", 0.2903, 0.7276, 0.2528]], "relaxed_in": "r²SCAN", "starting_structure": "a measured one from the Crystallography Open Database", "slab": {"atoms": 80, "thickness_A": 11.8, "surface_cell": {"a": 5.94, "b": 16.75, "gamma": 90.0}}}, "ground_state": {"method": "r²SCAN", "program": "dft", "energy_above_hull_meV_per_atom": 0, "magnetic_order": "antiferromagnetic", "kind_of_order_is_decided_in_this_method": false}, "notes_on_the_results": {"notes": ["Those differ slightly, which adds to the error of any difference between the runs, and can by itself fail a check.", "The remaining notes are on the crystal's structure and ground state.", "The crystal's relaxation began in space group I4/m with 10 atoms in the primitive cell, and didn't keep that symmetry.", "Without a U, the gap in r²SCAN of a compound with moments on an open d shell can be several times too narrow."]}, "run_times": {"this_property": ["The learned potential PET-OMat, first guess at the structure, which DFT may not use (20 atoms): 9 s on 4 vCPUs (AMD EPYC).", "The learned potential PET-OMat, screening and relaxations of candidate slabs, 4 runs: from 95 s (at most 96 atoms, 1 face) to 4.7 min (at most 200 atoms, 4 faces) on 16 vCPUs, summing to 12 min.", "r²SCAN relaxation in a fixed cell, 5 runs (spin-polarised, cell with vacuum): from 6.0 min (60 atoms, 28 k-points, 8 steps) to 12 min (80 atoms, 21 k-points, 8 steps) on 16 vCPUs, summing to 41 min.", "r²SCAN single point, 8 runs (spin-polarised): from 2.5 min (20 atoms, 700 k-points) to 34 min (80 atoms, 60 k-points, cell with vacuum) on 16 vCPUs, summing to 79 min.", "r²SCAN single point (60 atoms, 60 k-points, spin-polarised, cell with vacuum): 25 min on 16 vCPUs (Intel Xeon).", "Together these used 42 vCPU-hours.", "These runs were for 5 cuts of its faces together."]}}